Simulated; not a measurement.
{"formula": "MoMnFeAl", "space_group": "F-43m", "property": "magnetic ground state among collinear orders", "method": {"name": "r²SCAN", "program": "dft", "known_error": "On metals of V to Ni other than oxides and halides in our tests, it told rightly whether a magnet has a net moment or is an antiferromagnet in 82 of 96, made strong magnets' net moments 14% too large on average, and gave moments to 13 of 22 that have no magnetic order. Its competing phases and elements may have used any of our builds. Put on one zero, their energies agreed within 0.13 meV per atom in nine of ten, but about one magnetic run in fifty ended in another state."}, "notes": ["The moments are spins alone, and a site's is that within a sphere whose radius is about 0.4 of its atom's shortest bond.", "r²SCAN puts the magnetic metals Cr, Fe and Co too low in energy beside many of their compounds, so one that has been made can seem unstable, most of all where that element is among its competing phases.", "Plain r²SCAN's moments in the antiferromagnetic metals that we tested were about right where the measured ones are large, but 1 to 2 μB too high where those are about 2 μB or less. Plain r²SCAN also gives moments, small or large, to many metals that have no magnetic order."], "caution": "Some of these results are doubtful; see the notes after them.", "structure": {"cell": {"a": 5.987}, "sites": [["Mo", "4a", 0, 0, 0], ["Mn", "4c", 0.25, 0.25, 0.25], ["Fe", "4d", 0.75, 0.75, 0.75], ["Al", "4b", 0.5, 0.5, 0.5]], "relaxed_in": "r²SCAN", "starting_structure": "a calculated one from the Alexandria database"}, "values": {"magnetic_order": "antiferromagnetic", "kind_of_order_is_decided_in_this_method": true, "net_moment_μB_per_formula_unit": 0.0, "site_moments_μB": {"Mn": [2.74, -2.74], "Fe": [2.51, -2.51]}, "list_of_orders": [{"order": "the ground state's order (spins opposed in 1/3 of the Fe–Mn pairs at 3.02 Å and 2/3 of the Mn–Mn pairs at 4.27 Å)", "energy_meV_per_magnetic_atom": -150}, {"order": "spins opposed in half of the Fe–Mn pairs at 3.02 Å and half of the Mn–Mn pairs at 4.27 Å", "energy_meV_per_magnetic_atom": -31}, {"order": "spins opposed in 1/4 of the Fe–Mn pairs at 3.02 Å and half of the Mn–Mn pairs at 4.27 Å", "energy_meV_per_magnetic_atom": -14.0}, {"order": "parallel spins on Mn and Fe with Mo opposed", "energy_meV_per_magnetic_atom": 0}, {"order": "Fe opposed to Mn (spins opposed in all of the Fe–Mn pairs at 3.02 Å and none of the Mn–Mn pairs at 4.27 Å) (2.1 μB on Mn and 1.5 μB on Fe)", "energy_meV_per_magnetic_atom": 173}]}, "ground_state": {"method": "r²SCAN", "program": "dft", "energy_above_hull_meV_per_atom": 99}, "notes_on_the_results": {"notes": ["By their coarse meshes of k-points, the list's energies can be several meV off.", "Spins are opposed in 1/3 of the Fe–Mn pairs at 2.99 Å and in 2/3 of the Fe–Fe pairs at 4.23 Å. The spins form alternating (100) layers, 3.0 Å apart.", "This is the lowest state found from nine collinear starts. The list's distances and energies, per Mn or Fe atom, are from rougher runs with fewer k-points, on the structure relaxed from parallel spins. With the two compared states relaxed and with the full k-points, this state lies 159 meV per Mn or Fe atom below the state whose large Mn and Fe spins are parallel. The list leaves out further states, from −8.3 up.", "In its magnetic order, a distortion strains the crystal by up to 0.3%, which is averaged out in the structure that is given."]}}